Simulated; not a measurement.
{"formula": "V3O5", "space_group": "P2/c", "property": "infrared spectrum", "method": {"name": "r²SCAN+U (U = 1 eV on V), from the harmonic vibrations at Γ and the Born charges, with those charges from Berry phases, and with the electronic permittivity in PBEsol+U (U = 2.4 eV on V)", "program": "dft", "known_error": "In our tests of r²SCAN on 200 measured infrared and Raman lines of 41 crystals, half of the frequencies were within 1.6% and nine in ten within 7%, soft ones worst, but no intensity was compared with a measurement; none of those tests was on a magnet."}, "notes": ["By symmetry, the optical modes are 20Ag + 22Bg, seen in Raman spectra alone; and 25Au + 26Bu, seen in infrared spectra alone.", "Only a few kinds of bond are examined in naming a mode's motion, so it may also stretch others.", "The lines are at their harmonic, transverse frequencies. Stability away from Γ wasn't calculated. Intensities are areas, averaged over directions and for a mole of the formula as it's written. A relative one has the largest as 100, and is null where symmetry forbids the line. Brackets give the direction of the field that is absorbed. Only the main shares of the kinetic energy are given.", "The remaining notes are on the crystal's structure and ground state.", "In our tests on oxides, the gap in r²SCAN with a U missed measured ones by 0.5 eV on average, and was about as often too wide as too narrow.", "r²SCAN+U can choose the wrong magnetic order, or give one to a crystal that really has none."], "caution": "Some of these results are doubtful; see the notes after them.", "structure": {"cell": {"a": 9.862, "b": 5.083, "c": 6.96, "beta": 109.14}, "sites": [["V", "2a", 0, 0, 0], ["V", "2b", 0.5, 0.5, 0], ["V", "4g", 0.1301, 0.495, 0.4082], ["V", "4g", 0.3662, 0.0032, 0.0916], ["O", "2e", 0, 0.1853, 0.25], ["O", "2f", 0.5, 0.2951, 0.25], ["O", "4g", 0.0781, 0.3413, 0.6357], ["O", "4g", 0.1992, 0.15, 0.0345], ["O", "4g", 0.3142, 0.3404, 0.4777], ["O", "4g", 0.4181, 0.1509, 0.863]], "relaxed_in": "r²SCAN+U (U = 1 eV on V)", "starting_structure": "a measured one from the Crystallography Open Database"}, "values": {"infrared_active_lines": 51, "strongest_line_cm-1": 494, "its_intensity_km_per_mol": 1496, "total_intensity_km_per_mol": 8751, "highest_polar_longitudinal_frequency_cm-1": 740, "lines": [{"frequency_cm-1": 94, "symmetry": "Bu (⊥ b)", "relative_intensity": 0, "raman_active": false, "kinetic_energy": "V 76%, O 24%"}, {"frequency_cm-1": 133, "symmetry": "Au (∥ b)", "relative_intensity": 0, "raman_active": false, "kinetic_energy": "V 63%, O 37%"}, {"frequency_cm-1": 147, "symmetry": "Bu (⊥ b)", "relative_intensity": 0, "raman_active": false, "kinetic_energy": "V 82%, O 18%"}, {"frequency_cm-1": 157, "symmetry": "Bg", "relative_intensity": null, "raman_active": true, "kinetic_energy": "V 74%, O 26%"}, {"frequency_cm-1": 158, "symmetry": "Au (∥ b)", "relative_intensity": 1, "raman_active": false, "kinetic_energy": "V 79%, O 21%"}, {"frequency_cm-1": 178, "symmetry": "Bg", "relative_intensity": null, "raman_active": true, "kinetic_energy": "V 66%, O 34%"}, {"frequency_cm-1": 188, "symmetry": "Bu (⊥ b)", "relative_intensity": 2, "raman_active": false, "kinetic_energy": "V 89%"}, {"frequency_cm-1": 188, "symmetry": "Ag", "relative_intensity": null, "raman_active": true, "kinetic_energy": "V 71%, O 29%"}, {"frequency_cm-1": 194, "symmetry": "Au (∥ b)", "relative_intensity": 2, "raman_active": false, "kinetic_energy": "V 73%, O 27%"}, {"frequency_cm-1": 199, "symmetry": "Bu (⊥ b)", "relative_intensity": 0, "raman_active": false, "kinetic_energy": "V 88%"}, {"frequency_cm-1": 203, "symmetry": "Bu (⊥ b)", "relative_intensity": 0, "raman_active": false, "kinetic_energy": "V 85%"}, {"frequency_cm-1": 203, "symmetry": "Ag", "relative_intensity": null, "raman_active": true, "kinetic_energy": "V 72%, O 28%"}, {"frequency_cm-1": 223, "symmetry": "Ag", "relative_intensity": null, "raman_active": true, "kinetic_energy": "V 91%"}, {"frequency_cm-1": 230, "symmetry": "Bu (⊥ b)", "relative_intensity": 0, "raman_active": false, "kinetic_energy": "V 81%, O 19%"}, {"frequency_cm-1": 232, "symmetry": "Au (∥ b)", "relative_intensity": 1, "raman_active": false, "kinetic_energy": "V 88%"}, {"frequency_cm-1": 235, "symmetry": "Bg", "relative_intensity": null, "raman_active": true, "kinetic_energy": "O 65%, V 35%"}, {"frequency_cm-1": 243, "symmetry": "Bg", "relative_intensity": null, "raman_active": true, "kinetic_energy": "O 71%, V 29%"}, {"frequency_cm-1": 246, "symmetry": "Au (∥ b)", "relative_intensity": 4, "raman_active": false, "kinetic_energy": "V 66%, O 34%"}, {"frequency_cm-1": 246, "symmetry": "Bu (⊥ b)", "relative_intensity": 3, "raman_active": false, "kinetic_energy": "V 56%, O 44%"}, {"frequency_cm-1": 261, "symmetry": "Au (∥ b)", "relative_intensity": 2, "raman_active": false, "kinetic_energy": "O 61%, V 39%"}, {"frequency_cm-1": 269, "symmetry": "Bu (⊥ b)", "relative_intensity": 2, "raman_active": false, "kinetic_energy": "V 65%, O 35%"}, {"frequency_cm-1": 274, "symmetry": "Bg", "relative_intensity": null, "raman_active": true, "kinetic_energy": "O 59%, V 41%"}, {"frequency_cm-1": 275, "symmetry": "Au (∥ b)", "relative_intensity": 0, "raman_active": false, "kinetic_energy": "O 64%, V 36%"}, {"frequency_cm-1": 288, "symmetry": "Bu (⊥ b)", "relative_intensity": 1, "raman_active": false, "kinetic_energy": "V 56%, O 44%"}, {"frequency_cm-1": 292, "symmetry": "Ag", "relative_intensity": null, "raman_active": true, "kinetic_energy": "V 67%, O 33%"}, {"frequency_cm-1": 293, "symmetry": "Ag", "relative_intensity": null, "raman_active": true, "kinetic_energy": "V 54%, O 46%"}, {"frequency_cm-1": 299, "symmetry": "Ag", "relative_intensity": null, "raman_active": true, "kinetic_energy": "O 83%, V 17%"}, {"frequency_cm-1": 307, "symmetry": "Au (∥ b)", "relative_intensity": 0, "raman_active": false, "kinetic_energy": "V 73%, O 27%"}, {"frequency_cm-1": 308, "symmetry": "Bu (⊥ b)", "relative_intensity": 15, "raman_active": false, "kinetic_energy": "O 51%, V 49%"}, {"frequency_cm-1": 311, "symmetry": "Bg", "relative_intensity": null, "raman_active": true, "kinetic_energy": "V 59%, O 41%"}, {"frequency_cm-1": 313, "symmetry": "Bu (⊥ b)", "relative_intensity": 9, "raman_active": false, "kinetic_energy": "O 67%, V 33%"}, {"frequency_cm-1": 317, "symmetry": "Au (∥ b)", "relative_intensity": 2, "raman_active": false, "kinetic_energy": "V 54%, O 46%"}, {"frequency_cm-1": 322, "symmetry": "Bg", "relative_intensity": null, "raman_active": true, "kinetic_energy": "V 76%, O 24%"}, {"frequency_cm-1": 324, "symmetry": "Ag", "relative_intensity": null, "raman_active": true, "kinetic_energy": "O 62%, V 38%"}, {"frequency_cm-1": 334, "symmetry": "Bu (⊥ b)", "relative_intensity": 31, "raman_active": false, "kinetic_energy": "O 78%, V 22%"}, {"frequency_cm-1": 335, "symmetry": "Ag", "relative_intensity": null, "raman_active": true, "kinetic_energy": "V 60%, O 40%"}, {"frequency_cm-1": 338, "symmetry": "Au (∥ b)", "relative_intensity": 14, "raman_active": false, "kinetic_energy": "O 70%, V 30%"}, {"frequency_cm-1": 340, "symmetry": "Bg", "relative_intensity": null, "raman_active": true, "kinetic_energy": "V 55%, O 45%"}, {"frequency_cm-1": 342, "symmetry": "Bg", "relative_intensity": null, "raman_active": true, "kinetic_energy": "O 69%, V 31%"}, {"frequency_cm-1": 345, "symmetry": "Bu (⊥ b)", "relative_intensity": 11, "raman_active": false, "kinetic_energy": "O 77%, V 23%"}, {"frequency_cm-1": 356, "symmetry": "Bg", "relative_intensity": null, "raman_active": true, "kinetic_energy": "O 89%"}, {"frequency_cm-1": 360, "symmetry": "Bu (⊥ b)", "relative_intensity": 13, "raman_active": false, "kinetic_energy": "V 57%, O 43%", "motion": "stretches V–O"}, {"frequency_cm-1": 363, "symmetry": "Au (∥ b)", "relative_intensity": 1, "raman_active": false, "kinetic_energy": "V 62%, O 38%"}, {"frequency_cm-1": 365, "symmetry": "Bu (⊥ b)", "relative_intensity": 28, "raman_active": false, "kinetic_energy": "O 83%, V 17%"}, {"frequency_cm-1": 373, "symmetry": "Au (∥ b)", "relative_intensity": 4, "raman_active": false, "kinetic_energy": "V 59%, O 41%", "motion": "stretches V–O"}, {"frequency_cm-1": 375, "symmetry": "Ag", "relative_intensity": null, "raman_active": true, "kinetic_energy": "O 77%, V 23%", "motion": "stretches V–O"}, {"frequency_cm-1": 381, "symmetry": "Bu (⊥ b)", "relative_intensity": 6, "raman_active": false, "kinetic_energy": "O 79%, V 21%"}, {"frequency_cm-1": 387, "symmetry": "Bg", "relative_intensity": null, "raman_active": true, "kinetic_energy": "O 79%, V 21%"}, {"frequency_cm-1": 391, "symmetry": "Au (∥ b)", "relative_intensity": 0, "raman_active": false, "kinetic_energy": "V 63%, O 37%"}, {"frequency_cm-1": 404, "symmetry": "Bg", "relative_intensity": null, "raman_active": true, "kinetic_energy": "O 86%"}, {"frequency_cm-1": 405, "symmetry": "Ag", "relative_intensity": null, "raman_active": true, "kinetic_energy": "O 85%, V 15%"}, {"frequency_cm-1": 414, "symmetry": "Ag", "relative_intensity": null, "raman_active": true, "kinetic_energy": "O 86%"}, {"frequency_cm-1": 416, "symmetry": "Au (∥ b)", "relative_intensity": 11, "raman_active": false, "kinetic_energy": "V 73%, O 27%"}, {"frequency_cm-1": 421, "symmetry": "Bu (⊥ b)", "relative_intensity": 6, "raman_active": false, "kinetic_energy": "O 70%, V 30%", "motion": "stretches V–O"}, {"frequency_cm-1": 425, "symmetry": "Au (∥ b)", "relative_intensity": 48, "raman_active": false, "kinetic_energy": "O 63%, V 37%"}, {"frequency_cm-1": 429, "symmetry": "Au (∥ b)", "relative_intensity": 3, "raman_active": false, "kinetic_energy": "O 56%, V 44%", "motion": "stretches V–O"}, {"frequency_cm-1": 432, "symmetry": "Bg", "relative_intensity": null, "raman_active": true, "kinetic_energy": "O 80%, V 20%"}, {"frequency_cm-1": 440, "symmetry": "Ag", "relative_intensity": null, "raman_active": true, "kinetic_energy": "O 87%"}, {"frequency_cm-1": 448, "symmetry": "Au (∥ b)", "relative_intensity": 3, "raman_active": false, "kinetic_energy": "V 65%, O 35%"}, {"frequency_cm-1": 455, "symmetry": "Bu (⊥ b)", "relative_intensity": 99, "raman_active": false, "kinetic_energy": "O 82%, V 18%", "motion": "stretches V–O"}, {"frequency_cm-1": 467, "symmetry": "Ag", "relative_intensity": null, "raman_active": true, "kinetic_energy": "O 88%"}, {"frequency_cm-1": 467, "symmetry": "Bu (⊥ b)", "relative_intensity": 19, "raman_active": false, "kinetic_energy": "O 77%, V 23%", "motion": "stretches V–O"}, {"frequency_cm-1": 477, "symmetry": "Au (∥ b)", "relative_intensity": 13, "raman_active": false, "kinetic_energy": "O 68%, V 32%", "motion": "stretches V–O"}, {"frequency_cm-1": 481, "symmetry": "Bg", "relative_intensity": null, "raman_active": true, "kinetic_energy": "O 88%", "motion": "stretches V–O"}, {"frequency_cm-1": 481, "symmetry": "Bu (⊥ b)", "relative_intensity": 9, "raman_active": false, "kinetic_energy": "O 82%, V 18%", "motion": "stretches V–O"}, {"frequency_cm-1": 491, "symmetry": "Au (∥ b)", "relative_intensity": 1, "raman_active": false, "kinetic_energy": "O 88%", "motion": "stretches V–O"}, {"frequency_cm-1": 491, "symmetry": "Bg", "relative_intensity": null, "raman_active": true, "kinetic_energy": "O 93%", "motion": "stretches V–O"}, {"frequency_cm-1": 494, "symmetry": "Bu (⊥ b)", "relative_intensity": 100, "raman_active": false, "kinetic_energy": "O 81%, V 19%", "motion": "stretches V–O"}, {"frequency_cm-1": 496, "symmetry": "Ag", "relative_intensity": null, "raman_active": true, "kinetic_energy": "O 93%", "motion": "stretches V–O"}, {"frequency_cm-1": 504, "symmetry": "Bg", "relative_intensity": null, "raman_active": true, "kinetic_energy": "O 96%", "motion": "stretches V–O"}, {"frequency_cm-1": 509, "symmetry": "Au (∥ b)", "relative_intensity": 0, "raman_active": false, "kinetic_energy": "O 73%, V 27%", "motion": "stretches V–O"}, {"frequency_cm-1": 521, "symmetry": "Au (∥ b)", "relative_intensity": 16, "raman_active": false, "kinetic_energy": "O 84%, V 16%", "motion": "stretches V–O"}, {"frequency_cm-1": 539, "symmetry": "Bg", "relative_intensity": null, "raman_active": true, "kinetic_energy": "O 96%", "motion": "stretches V–O"}, {"frequency_cm-1": 546, "symmetry": "Bg", "relative_intensity": null, "raman_active": true, "kinetic_energy": "O 91%", "motion": "stretches V–O"}, {"frequency_cm-1": 549, "symmetry": "Ag", "relative_intensity": null, "raman_active": true, "kinetic_energy": "O 97%", "motion": "stretches V–O"}, {"frequency_cm-1": 552, "symmetry": "Bu (⊥ b)", "relative_intensity": 1, "raman_active": false, "kinetic_energy": "O 91%", "motion": "stretches V–O"}, {"frequency_cm-1": 562, "symmetry": "Bu (⊥ b)", "relative_intensity": 4, "raman_active": false, "kinetic_energy": "O 77%, V 23%", "motion": "stretches V–O"}, {"frequency_cm-1": 563, "symmetry": "Ag", "relative_intensity": null, "raman_active": true, "kinetic_energy": "O 97%", "motion": "stretches V–O"}, {"frequency_cm-1": 572, "symmetry": "Bg", "relative_intensity": null, "raman_active": true, "kinetic_energy": "O 95%", "motion": "stretches V–O"}, {"frequency_cm-1": 582, "symmetry": "Bu (⊥ b)", "relative_intensity": 0, "raman_active": false, "kinetic_energy": "O 94%", "motion": "stretches V–O"}, {"frequency_cm-1": 582, "symmetry": "Ag", "relative_intensity": null, "raman_active": true, "kinetic_energy": "O 97%", "motion": "stretches V–O"}, {"frequency_cm-1": 582, "symmetry": "Au (∥ b)", "relative_intensity": 11, "raman_active": false, "kinetic_energy": "O 91%", "motion": "stretches V–O"}, {"frequency_cm-1": 600, "symmetry": "Ag", "relative_intensity": null, "raman_active": true, "kinetic_energy": "O 95%", "motion": "stretches V–O"}, {"frequency_cm-1": 606, "symmetry": "Bu (⊥ b)", "relative_intensity": 9, "raman_active": false, "kinetic_energy": "O 93%", "motion": "stretches V–O"}, {"frequency_cm-1": 627, "symmetry": "Bg", "relative_intensity": null, "raman_active": true, "kinetic_energy": "O 96%", "motion": "stretches V–O"}, {"frequency_cm-1": 629, "symmetry": "Au (∥ b)", "relative_intensity": 18, "raman_active": false, "kinetic_energy": "O 90%", "motion": "stretches V–O"}, {"frequency_cm-1": 638, "symmetry": "Ag", "relative_intensity": null, "raman_active": true, "kinetic_energy": "O 90%", "motion": "stretches V–O"}, {"frequency_cm-1": 659, "symmetry": "Au (∥ b)", "relative_intensity": 0, "raman_active": false, "kinetic_energy": "O 94%", "motion": "stretches V–O"}, {"frequency_cm-1": 665, "symmetry": "Bg", "relative_intensity": null, "raman_active": true, "kinetic_energy": "O 93%", "motion": "stretches V–O"}, {"frequency_cm-1": 694, "symmetry": "Bu (⊥ b)", "relative_intensity": 50, "raman_active": false, "kinetic_energy": "O 82%, V 18%", "motion": "stretches V–O"}, {"frequency_cm-1": 706, "symmetry": "Au (∥ b)", "relative_intensity": 3, "raman_active": false, "kinetic_energy": "O 80%, V 20%", "motion": "stretches V–O"}, {"frequency_cm-1": 723, "symmetry": "Bg", "relative_intensity": null, "raman_active": true, "kinetic_energy": "O 84%, V 16%", "motion": "stretches V–O"}, {"frequency_cm-1": 745, "symmetry": "Ag", "relative_intensity": null, "raman_active": true, "kinetic_energy": "O 79%, V 21%", "motion": "stretches V–O"}]}, "ground_state": {"method": "r²SCAN+U", "program": "dft", "energy_above_hull_meV_per_atom": 0, "magnetic_order": "ferromagnetic"}, "notes_on_the_results": {"notes": ["HSE06 gave no electronic permittivity. The hybrid's run starts from a semilocal one with whole bands filled, and that did not reach self-consistency, as can happen where it has no gap. So PBEsol stood in for HSE06, with a U of 2.4 eV on V. In our tests PBEsol+U's value was 8 to 34% above HSE06's in seven magnets, and 81% in one with a narrow gap, so it doesn't compare well with another crystal's in HSE06.", "The second strongest line, at 455 cm⁻¹, is 99% as strong as the strongest, so a small error could make them change places.", "The Born charges, as means over directions and each element's atoms, are 3.89 for V and −2.34 for O. A line's dipole needn't follow from the mean Born charges, since their principal values run from 1.77 to 6.52 for V and from −3.64 to −0.77 for O."]}, "run_times": {"this_property": ["r²SCAN+U finite-difference Γ-point phonons with their ground state (32 atoms, 120 k-points, spin-polarised): 1.7 h on 16 vCPUs (AMD EPYC).", "r²SCAN+U single point with Berry-phase polarisation, 49 runs (32 atoms, 192 k-points, spin-polarised): 5.1 to 12 min each on 16 vCPUs (AMD EPYC), summing to 7.6 h.", "HSE06 single point (32 atoms, 36 k-points, spin-polarised): 30 min on 16 vCPUs (AMD EPYC).", "HSE06 DFPT permittivity and Born charges with their ground state, with its SCF unconverged, 2 runs (32 atoms, 36 k-points, spin-polarised): 2.4 to 3.0 min each on 32 vCPUs (AMD EPYC).", "PBEsol+U single point, 2 runs (32 atoms, 36 k-points, spin-polarised): 33 to 38 s each on 4 vCPUs (AMD EPYC).", "PBEsol+U single point (32 atoms, 120 k-points, spin-polarised): 20 s on 16 vCPUs (AMD EPYC).", "PBEsol+U search for the lowest filling of the orbitals (32 atoms, 8 k-points, spin-polarised, light settings): 3.2 min on 4 vCPUs (AMD EPYC).", "PBEsol+U single point with band energies, 3 runs (32 atoms, 120 k-points, spin-polarised): from 23 s (bands at 10 k-points) to 45 s (bands at 132 k-points) on 16 vCPUs (AMD EPYC), summing to 94 s.", "PBEsol+U DFPT permittivity and Born charges with their ground state (32 atoms, 120 k-points, 6×6×6 k-mesh for the field's response in a reduced basis, spin-polarised): 12 min on 32 vCPUs (AMD EPYC).", "Together these used 168 vCPU-hours."]}}